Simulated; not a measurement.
{"property": "capture of carriers at a defect's level", "host": "monoclinic HfO₂", "formula": "HfO2", "space_group": "P2_1/c", "defect": "Si on a site of Hf next to Si on a site of Hf", "symbol": "Si_Hf–Si_Hf", "level": "(-1/-2)", "series": ["Capture at the levels of Si_Hf–Si_Hf in monoclinic HfO₂", "Capture at the (-1/-2) level of Si_Hf in monoclinic HfO₂, alone and with a neighbouring defect"], "method": "Every value is calculated by DFT, and not measured, in our plane-wave PAW DFT code. Each is under its method's name: the screened hybrid HSE06; DD-r²SCAN, which is r²SCAN with a share of 1/ε∞ = 0.22 of unscreened exact exchange; the middle-range hybrid HISS; or plain r²SCAN, whose gap is too narrow. The cell has 144 sites, on r²SCAN's lattice, with one mean-value k-point and smooth cutoffs centred on 510 eV (HSE06 and HISS) and 540 eV (DD-r²SCAN and r²SCAN). Each charge's start came from a search of many sites, shapes and spins in r²SCAN and HSE06, on an earlier build. HSE06 relaxed those starts. To find two states that a downhill path joins, one charge's structure is then given the other charge and relaxed. Each method relaxed both states at those spins, and followed each along the line through the minima, with closed shells kept unpolarised. Lower electronic states were searched for at both minima's structures, and not at the other points. The points take a looser SCF tolerance than the default, which moved a test's energy by under 0.2 meV. Where the carrier leaves its orbital on the defect, the difference of the two curves is extended as a straight line. Levels have Kumagai and Oba's correction (Phys. Rev. B 89, 195205), and count from that method's own band edges. The ions beyond the cell are added, as a second vibration that a point charge displaces, to the relaxation energies, Huang–Rhys factors, light, barriers and cross-sections. Cross-sections follow Alkauskas, Yan and Van de Walle (Phys. Rev. B 90, 075202), on each method's anharmonic curves. All take HSE06's electron–phonon coupling with the bands within 26 meV of the edge, uncorrected for the cell's charge, and a point charge's Sommerfeld factor at HSE06's harmonic mean mass. That analysis is by our own code. There is no spin–orbit coupling, dispersion term, vibrational entropy or narrowing of the gap by vibrations.", "lab_check": {"result": "This kind missed most of the marks that were set before it was compared with measurements. Only its levels passed. The figures are HSE06's, mostly for Si, Ge and GaN, and no gate oxide or silicon nitride was checked.", "levels": "Passed in HSE06 and DD-r²SCAN, and missed in the other two. 55 of 57 were found, and missed by 0.13 eV on average (10% of the gap), and by up to 0.67. DD-r²SCAN's missed by 0.13, HISS's by 0.18 and r²SCAN's by 0.28. Differences within a host missed by 0.14 eV, which is 90% of their mean size, though those over 0.2 eV had the right sign in 93% of pairs. The only three in oxides (Ga₂O₃ and ZnO) were all about 0.4 eV too shallow (34 to 71% of their depth). HSE06's gaps of GaN and AlN are 8% too narrow, and the other hybrids' 5 to 16% too wide. Oxides' gaps may be further off.", "relaxation_energies": "Missed. 20 were too large by 0.17 eV on average (53% of the measured mean), as an offset and not a factor, and the other hybrids' were larger still. In GaN about 0.07 eV of that comes from how the measured ones are defined. Changes within a host were good to 28%, and those over 0.1 eV had the right sign in 96% of pairs. Ten phonon energies were 37% too low, largely as they leave out the ions beyond the cell.", "light": "Missed. All 16 energies were too low, by 0.45 eV on average (17%; DD-r²SCAN's missed by 12% and HISS's by 11%) and by up to 1.3 in ZnO, though changes over 0.2 eV within a host all had the right sign. Ten widths in GaN were within 11% on average, but their order was unreliable.", "cross_sections": "Missed badly. 30 of 44 got a value. The 16 that release under three times their relaxation energy were off by a median factor of 10, and by up to 10⁵. The other 14 were off by a median factor of about 6,000, and by up to 10¹⁰ or more, nearly all too low, as were all 7 at attractive centres.", "barriers": "Missed. The cross-sections' own had a value for only 11, which missed by 0.02 eV on average, or as much as their size. Of the 16 classical barriers on the curves, 8 were under 0.1 eV, and the rest were 0.12 to 2.3 eV. So a high barrier or a small cross-section here doesn't show that the real capture is slow."}, "known_error": "A random sample, of 69 levels of 25 defects, was repeated in HSE06 in a cell about twice as large, at one k-point. In gaps over 2 eV the levels moved by 0.3% of the gap on average, the relaxation energies by 1.5% of their mean and the barriers by 5% of theirs. In narrower gaps those were 1.3%, 7% and 27%, the last mostly in a few cases. Cross-sections typically moved under twofold, but at worst by over 10⁵ (in Ge). By the later, fuller set of those repeats, about one in nine distances between the minima, and one in seven Huang–Rhys factors, moved by 10% or more. Searching 26 crossings in all coordinates changed their barriers by about 20% of their mean, and lowered 5 by over 0.1 eV. In a small cell, VASP's HSE06 repeated 172 sums of the two relaxation energies to 0.3% of their mean in the wider gaps, and to 0.5% in the narrower. In one more it ended in another electronic state, and was 55% higher. A barrier that rests on an extended curve is rough. Searching 61 defects again, with three times the random moves, found a lower state at 7 of their 183 stable charges (4%).", "definitions": "Q is the mass-weighted distance along the straight line from the higher charge's minimum (x = 0) to the lower's (x = 1). A charge's relaxation energy is its energy at the other's structure above its own minimum. Its phonon energy is from the cell's curvature along Q about that minimum, and its Huang–Rhys factor counts the phonons in its relaxation. A barrier on the curves is the least classical energy at which the two states meet, with the carrier at its band's edge. Tunnelling or a crossing off the line can make a real activation energy far lower, and a repulsive centre's field adds to it. Marcus's is (released − λ)²/4λ, for the mean relaxation energy λ, where the two are within twofold. A capture is inverted if it releases more than the final charge's relaxation energy. Light's energies are vertical ones, between the level and that band's edge. They're given where they lie in the gap and both charges keep the carrier on the defect, and don't show that it glows. A width is at half height, for a Gaussian. It takes one vibration along the line for all those in the cell, and so is narrower than they would give wherever soft and stiff ones both take part. A cross-section is for direct capture by many phonons alone, into one final structure, and is the coefficient over √(3kT/m), with the density-of-states mass. It leaves out capture through excited or hydrogen-like states, other vibrations, Auger capture and light, so a real one can be far larger. The carrier is taken to be in its band, though many oxides trap holes by themselves. A host's atom between the sites, with an empty site beside it, has sometimes just swung aside by about 1 Å, with its bonds whole. A small v is a vacancy.", "notes_with_values_in_HSE06_unless_they_name_another_method": ["In this host HSE06 traps a hole with no defect, about 0.11 eV from its band's edge. So a defect binds one only by as much as its level is deeper than that.", "Some of these results are doubtful; see the notes after them."], "band_gap_eV": {"HSE06": 5.72, "DD-r²SCAN": 6.58, "HISS": 6.58, "r²SCAN": 4.59}, "level_above_valence_band_eV": {"HSE06": 4.73, "DD-r²SCAN": 5.39, "HISS": 5.52, "r²SCAN": 4.05}, "distance_between_the_minima_u½Å": {"HSE06": 2.23, "DD-r²SCAN": 2.24, "HISS": 2.24, "r²SCAN": 2.21}, "longest_move_of_an_atom_Å": {"HSE06": 0.2, "DD-r²SCAN": 0.19, "HISS": 0.19, "r²SCAN": 0.2}, "part_of_each_relaxation_energy_from_ions_beyond_the_cell_eV": 0.28, "states": [{"charge": -1, "net_spin_μB": 1, "structure_in_HSE06": "One Si lies 0.51 Å from a 7-fold site of Hf, with 4 O at 1.65 to 1.72 Å. One Si lies 0.62 Å from a 7-fold site of Hf, with 3 O at 1.66 to 1.69 Å. Those two atoms are 3.97 Å apart.", "relaxation_energy_eV": {"HSE06": 1.3, "DD-r²SCAN": 1.35, "HISS": 1.42, "r²SCAN": 1.2}, "phonon_energy_meV": {"HSE06": 42, "DD-r²SCAN": 43, "HISS": 45, "r²SCAN": 40}, "Huang_Rhys_factor": {"HSE06": 27.0, "DD-r²SCAN": 28.0, "HISS": 29.0, "r²SCAN": 26.0}}, {"charge": -2, "net_spin_μB": 0, "structure_in_HSE06": "One Si lies 0.50 Å from a 7-fold site of Hf, with 4 O at 1.65 to 1.72 Å. One Si lies 0.46 Å from a 7-fold site of Hf, with 3 O at 1.76 to 1.80 Å. Those two atoms are 3.92 Å apart.", "relaxation_energy_eV": {"HSE06": 1.15, "DD-r²SCAN": 1.2, "HISS": 1.28, "r²SCAN": 0.98}, "phonon_energy_meV": {"HSE06": 39, "DD-r²SCAN": 40, "HISS": 41, "r²SCAN": 36}, "Huang_Rhys_factor": {"HSE06": 25.0, "DD-r²SCAN": 26.0, "HISS": 27.0, "r²SCAN": 23.0}}], "electron_capture": {"reaction": "Si_Hf–Si_Hf(-1) + e⁻ → Si_Hf–Si_Hf(-2)", "centre": "repulsive", "energy_released_eV": {"HSE06": 0.99, "DD-r²SCAN": 1.19, "HISS": 1.06, "r²SCAN": 0.53}, "barrier_on_the_curves_eV": {"HSE06": 0.01, "DD-r²SCAN": 0.0, "HISS": 0.01, "r²SCAN": 0.06}, "Marcus's_barrier_eV": {"HSE06": 0.01, "DD-r²SCAN": 0.0, "HISS": 0.02, "r²SCAN": 0.07}, "absorbed_light_that_frees_the_carrier_eV": {"HSE06": 2.29, "DD-r²SCAN": 2.54, "HISS": 2.47, "r²SCAN": 1.73}, "direct_multiphonon_cross_section_at_300_K_cm²": {"HSE06": 9.7e-17, "DD-r²SCAN": 1.3e-16, "HISS": 7.5e-17, "r²SCAN": 1.3e-17}, "its_range_among_the_hybrids_in_decades": 0.2, "in_HSE06": {"coupling_eV_per_u½Å": 0.032, "coupling_taken_at": "Si_Hf–Si_Hf(-2)", "Sommerfeld_factor_at_300_K": 0.009, "coefficient_at_300_K_cm³_per_s": 9.1e-10, "cross_section_cm²": {"150 K": 2.7e-17, "450 K": 1.6e-16}, "its_activation_energy_near_300_K_eV": 0.04}}, "hole_capture": {"reaction": "Si_Hf–Si_Hf(-2) + h⁺ → Si_Hf–Si_Hf(-1)", "centre": "attractive", "energy_released_eV": {"HSE06": 4.73, "DD-r²SCAN": 5.39, "HISS": 5.52, "r²SCAN": 4.05}, "barrier_on_the_curves_eV": {"HSE06": "over 2.5", "DD-r²SCAN": "over 2.5", "HISS": "over 2.5"}, "Marcus's_barrier_eV": {"HSE06": "over 2.5", "DD-r²SCAN": "over 2.5", "HISS": "over 2.5", "r²SCAN": 2.01}, "emitted_light_eV": {"HSE06": 3.43, "DD-r²SCAN": 4.04, "HISS": 4.1, "r²SCAN": 2.85}, "its_width_at_0_K_eV": {"HSE06": 0.6, "DD-r²SCAN": 0.62, "HISS": 0.63, "r²SCAN": 0.58}, "doubts_on_the_cross_section": "In HSE06 the capture releases over three times its relaxation energy, where one vibration gives far too little, and other routes usually take over. An attractive centre often captures much faster through its hydrogen-like states.", "direct_multiphonon_cross_section_at_300_K_cm²": {"HSE06": "under 1e-24", "DD-r²SCAN": "under 1e-24", "HISS": "under 1e-24", "r²SCAN": "under 1e-24"}, "in_HSE06": {"coupling_eV_per_u½Å": 0.014, "coupling_taken_at": "Si_Hf–Si_Hf(-1)", "Sommerfeld_factor_at_300_K": 30.0}}, "agreement_between_methods": {"the_level_lies": {"in the gap's upper half": "HSE06, DD-r²SCAN, HISS and r²SCAN"}, "the_lower_barrier_on_the_curves_is": {"the electron's": "HSE06, DD-r²SCAN, HISS and r²SCAN"}, "the_electron's_capture_is": {"not inverted": "HSE06, DD-r²SCAN, HISS and r²SCAN"}, "the_hole's_capture_is": {"inverted": "HSE06, DD-r²SCAN, HISS and r²SCAN"}, "range_of_λ_among_the_hybrids_as_percent_of_its_mean": 10}, "atoms_in_HSE06": {"orbital_that_takes_the_carrier": "By Löwdin's projections at x = 0.5 and one k-point, which can make like atoms differ, it has 61% on Si2 (mostly s), and 2% on the half of the atoms that is furthest from the defect.", "bonds_and_near_distances_that_change_most_Å_from_-1_to_-2": ["O4–Si2 1.662 → 1.780", "O6–Si2 1.692 → 1.802", "O5–Si2 1.669 → 1.760", "O5–Hf1 2.186 → 2.119", "O10–Hf3 2.114 → 2.055", "O4–Hf2 2.128 → 2.081"], "columns": "atom | place at x = 0, in Å from the defect's middle | move to x = 1, in Å | moments at x = 0 and 1, in μB | Bader charges likewise", "nearest_atoms": ["Si1 | -0.25 1.56 1.19 | -0.01 0.03 0.01 | 0.00 0.00 | 3.27 3.27", "Si2 | 0.25 -1.56 -1.19 | -0.15 0.09 -0.01 | 0.56 0.00 | 2.50 1.83", "O1 | 1.03 0.54 1.43 | -0.01 0.01 0.00 | 0.00 0.00 | -1.53 -1.54", "O2 | 0.35 2.93 0.46 | 0.00 0.02 0.01 | 0.00 0.00 | -1.55 -1.56", "O3 | -1.31 0.71 0.25 | -0.04 0.07 0.04 | 0.02 0.00 | -1.56 -1.57", "O4 | 0.85 -2.84 -2.07 | 0.00 0.00 0.01 | 0.05 0.00 | -1.55 -1.51", "O5 | 1.48 -0.44 -1.14 | 0.05 -0.02 0.01 | 0.06 0.00 | -1.53 -1.51", "O6 | 0.50 -2.08 0.40 | 0.00 -0.04 0.03 | 0.05 0.00 | -1.53 -1.50", "O7 | -0.12 2.14 2.81 | 0.01 0.01 0.01 | 0.00 0.00 | -1.52 -1.53", "O8 | -1.95 -2.58 -0.27 | -0.14 -0.13 0.09 | 0.05 0.00 | -1.39 -1.38", "O9 | -1.95 -0.05 2.56 | 0.01 0.00 0.01 | 0.00 0.00 | -1.36 -1.36", "O10 | -1.03 0.19 -2.87 | -0.05 0.07 -0.11 | 0.06 0.00 | -1.37 -1.36", "Hf1 | 2.26 -1.00 0.82 | -0.04 -0.02 -0.03 | 0.01 0.00 | 2.76 2.76", "Hf2 | 2.61 -4.01 -1.83 | -0.04 0.03 0.00 | 0.01 0.00 | 2.77 2.76", "Hf3 | 0.09 1.58 -4.00 | 0.01 0.01 -0.03 | 0.01 0.00 | 2.77 2.76"]}, "curves_in_HSE06": {"columns": "x | Q in u½Å | the cell's energy in eV above its own minimum, of Si_Hf–Si_Hf(-1) | of Si_Hf–Si_Hf(-2). Brackets mark a point that the curve leaves out, as one charge's electrons are changing their state there or before it, and a dash one that wasn't obtained.", "points": ["-1.57 | -3.50 | 2.536 | –", "-1.14 | -2.54 | 1.388 | (3.066)", "-0.74 | -1.66 | 0.600 | (2.267)", "-0.36 | -0.81 | 0.144 | 1.513", "0.00 | 0.00 | 0.000 | 0.862", "0.25 | 0.56 | 0.066 | 0.498", "0.50 | 1.11 | 0.261 | 0.225", "0.75 | 1.67 | 0.581 | 0.057", "1.00 | 2.23 | 1.016 | 0.000", "1.39 | 3.11 | 1.919 | 0.140", "1.81 | 4.04 | 3.144 | 0.595", "2.26 | 5.03 | 4.667 | 1.390", "2.73 | 6.09 | 6.509 | 2.586"]}, "host_crystal": {"primitive_cell_Å": ["5.1136 0.0000 -0.0068", "0.0000 5.1816 0.0000", "-0.8647 0.0000 5.2237"], "supercell_matrix": [[-1, 2, -1], [1, 2, 1], [2, -1, -1]], "nearest_image_Å": 12.4, "means_over_directions_in_r²SCAN": {"optical_permittivity": 4.55, "static_permittivity": 17.6, "mean_longitudinal_optical_phonon_meV": 83}, "masses_of_one_band_and_valley_in_HSE06": {"electron": {"density_of_states": 1.6, "harmonic_mean": 1.3}, "hole": {"density_of_states": 3.1, "harmonic_mean": 2.7}}}, "notes_on_the_results": {"notes_with_values_in_HSE06_unless_they_name_another_method": ["Si_Hf–Si_Hf(-1) is never the lowest charge (a negative U), by at least 0.09 eV: 0 and -2 are equal at 4.82 eV from the valence band's edge."]}, "run_times": ["HSE06 relaxation and search for lower electronic states in our DFT code, 3 runs (144 atoms): 29 to 38 s each on one H100.", "HSE06 in our DFT code: both charges' relaxations, the points of both curves, and the searches for lower electronic states (144 atoms): 227 s on one H100.", "HSE06 relaxation of the perfect supercell, and band edges in the primitive cell, in our DFT code (144 atoms): 19 s on one H200.", "HSE06 electron–phonon couplings with the band edges in our DFT code (144 atoms): 161 s on one H100.", "DD-r²SCAN in our DFT code: both charges' relaxations, the points of both curves, and the searches for lower electronic states (144 atoms): 294 s on one H100.", "DD-r²SCAN relaxation of the perfect supercell, and band edges in the primitive cell, in our DFT code (144 atoms): 17 s on one H200.", "HISS in our DFT code: both charges' relaxations, the points of both curves, and the searches for lower electronic states (144 atoms): 292 s on one H100.", "HISS relaxation of the perfect supercell, and band edges in the primitive cell, in our DFT code (144 atoms): 49 s on one H200.", "r²SCAN in our DFT code: both charges' relaxations, the points of both curves, and the searches for lower electronic states (144 atoms): 1,679 s on 32 vCPUs (AMD EPYC 9755).", "r²SCAN relaxation of the perfect supercell, and band edges in the primitive cell, in our DFT code (144 atoms): 20 s on 32 vCPUs (AMD EPYC)."]}